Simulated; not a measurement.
{"formula": "Na2PtF6", "space_group": "P4_2/mnm", "property": "refractive index and optical absorption", "method": {"name": "r²SCAN by independent particles, moved to HSE06's gap, without excitons, local fields, phonons or spin–orbit coupling", "program": "dft", "known_error": "In our tests on 54 crystals with direct gaps over 1.2 eV, it missed the refractive index measured below the gap by 3% on average, while Abbe numbers were about a quarter too high, and absorption near the edge was often only half the measured."}, "notes": ["If p, d or f levels of Pt form a band edge, spin–orbit coupling mixes them, which can brighten a weak or forbidden transition, though not one that parity forbids.", "If this gap lies between the filled and the empty d levels of Pt, excitations within that shell can absorb light far below it.", "The onsets share the error of HSE06's gap. We have no test on such crystals, and in our tests on nine compounds of Pd, Pt or Ir without moments, none an oxide, fluoride or chloride, HSE06 missed the measured gap by 0.3 eV on average, either way.", "The remaining notes are on the crystal's structure and ground state.", "In our tests on compounds of Rh, Ir, Pd, Pt or Au with oxygen or a halogen, the gap in r²SCAN was typically 30 to 50% narrower than HSE06's, which may itself be too wide.", "With spin–orbit coupling a gap in r²SCAN is usually too narrow, so it needn't be nearer the real one than the gap without."], "caution": "Some of these results are doubtful; see the notes after them.", "values": {"refractive_index_at_long_wavelengths": 1.53, "electronic_permittivity": 2.33, "refractive_index_at_589_nm": 1.54, "refractive_index_at_589_nm_by_polarisation": {"across c": 1.53, "along c": 1.57}, "birefringence_at_long_wavelengths": 0.035, "birefringence_at_589_nm": 0.038, "abbe_number": 49, "onset_of_direct_absorption_at_1_per_μm_eV": 5.1, "onset_above_band_gap_eV": 0.17, "onset_of_direct_absorption_at_10_per_μm_eV": 7.47, "direct_absorption_at_589_nm_per_μm": 0, "efficiency_of_an_ideal_solar_cell_0.5_μm_thick_by_direct_absorption_percent": 0.0}, "measured": ["Measured on Na2PtF6 (P321): refractive index 1.469 (single crystal, middle principal value).", "Measured on Na2PtF6 (P321): refractive index 1.448 (single crystal, least principal value)."], "structure": {"cell": {"a": 4.991, "c": 10.036}, "sites": [["Na", "4e", 0, 0, 0.3358], ["Pt", "2a", 0, 0, 0], ["F", "4f", 0.2756, 0.2756, 0], ["F", "8j", 0.3168, 0.3168, 0.3551]], "relaxed_in": "r²SCAN", "starting_structure": "a calculated one from the Alexandria database"}, "ground_state": {"method": "r²SCAN", "program": "dft", "energy_above_hull_meV_per_atom": 0, "magnetic_order": "none"}, "notes_on_the_results": {"notes": ["Every transition is moved up by 1.71 eV, which makes the least direct gap 4.93 eV, as in HSE06. That is also its band gap.", "The transition across r²SCAN's least direct gap, at M, is forbidden or nearly so: its Kane energy 2|p|²/m is under 0.01 eV. The first transition at that point whose mean Kane energy is 1 eV or more lies 2.89 eV higher.", "The polarisations' onsets lie close together: their spread, from where one reaches 1 per μm to where all do, is 0.03 eV.", "Up to 12 eV, the mean ε₂, smoothed by 0.1 eV, has peaks of 0.27 at 5.3 eV, 3.9 at 7.9 eV and 11 at 9.0 eV.", "Spin–orbit coupling, which is left out, narrows the least direct gap by 0.18 eV, and may move the onsets by as much."]}, "run_times": {"this_property": ["HSE06 single point with band energies (18 atoms, 18 k-points, bands at 4 k-points): 14 s on 16 vCPUs (Intel Xeon).", "r²SCAN single point with independent-particle optics (18 atoms, 64 k-points, 142 bands, k·p interpolation between the k-points): 2.0 min on 4 vCPUs (Intel Xeon).", "r²SCAN single point with independent-particle optics (18 atoms, 64 k-points, 1 k-point for the optics, 39 empty bands): 35 s on 4 vCPUs (Intel Xeon).", "Together these used 14 vCPU-minutes."]}}